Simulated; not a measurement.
{"material": "amorphous Hf₀.₉Mg₀.₁O₁.₆₃N₀.₁₈ on 4H-SiC", "family": "amorphous insulators on GaN and silicon carbide", "design": {"channel": "4H-SiC", "host": "Hf", "guest": "Mg", "share": 0.1, "nitrogen": 0.1}, "what": "one periodic stack of amorphous Hf₀.₉Mg₀.₁O₁.₆₃N₀.₁₈ and 4H-SiC(0001), with two interfaces", "formula": "Hf31Mg3C120H24N8O65Si120", "method": "Quenched from the melt with the learned potential PET-MAD, and partly relaxed in r²SCAN with the channel's inner planes held. The barriers use this stack's line-up, HSE06 edges for the channel, and dielectric-dependent PBE0 edges for the vibrating glass. The channel is two mirrored halves, whose backs are capped with hydrogen and face each other across a gap.", "check_against_measurements": {"summary": "Barriers for holes were compared with 18 photoemission values from three groups, mostly of simple oxides on GaN. A change of insulator within one group's values was 0.63 eV off, against 1.03 eV for predicting no change, but among the metal oxides alone it was hardly better than predicting no change. Barriers for electrons failed the same check (1.6 eV off, no better than no change), and oxynitrides, the interface's own dipole and the other properties are unchecked.", "properties": {"barrier for holes": {"bar": "missed, with an error in a change of 0.63 eV, where 0.5 was allowed and predicting no change gives 1.03", "least_change_taken_as_resolved": "0.65 eV"}}, "failed": {"barrier for electrons": "an error in a change of 1.63 eV, against a bar of 0.50 and 1.60 for predicting no change"}}, "known_limit": "Against 12 measured cases on GaN and SiC, ten of this method's conduction edges were within about 0.8 eV, as often high as low. MgO's was about 3 eV too low, and that of an oxide of Al and Ti 1.5 eV too high. So a change in the barrier for electrons between insulators was no better than predicting none.", "caveats": ["By our own rule, a cell is partly crystallised if its cations' strongest Bragg peak is over half a perfect crystal's. Glassy ones have 0.15 to 0.4 of it, and some lie between.", "The hybrid's gaps of these glasses can miss those of real films by about 2 eV either way. Silica's is 9.9 eV against a measured 8.9 (Afanas'ev and Stesmans, 2000), and MgO's barriers on GaN are 2.3 eV for holes and 0.1 for electrons, against a measured 1.2 and 2.8 (Supardan and colleagues, 2019)."], "against_photoemission": "This very pair wasn't compared. In the check's HfO₂ on 4H-SiC, the insulator's conduction edge over the channel's valence edge is 0.23 eV above one group's measured value, and the barrier for holes is 0.57 eV above one group's measured value. Nitrogen moves the valence edge, and this design may miss by another amount.", "quench_ps": 13.8, "partly_crystallised": false, "strongest_bragg_peak_of_the_cations": 0.332, "barriers_ev": {"electrons": 0.936, "holes": 1.384}, "r2scan_gap_at_one_k_point_ev": 2.852, "largest_force_left_ev_angstrom": 0.03, "structure_from_learned_potential": {"lattice_angstrom": [[9.228, 5.328, 0.0], [-9.228, 5.328, 0.0], [0.0, 0.0, 43.455]], "sites_fractional": [["Si", 0.0042, 0.504, 0.6306], ["Si", 0.1666, 0.8337, 0.6288], ["Si", 0.003, 0.0054, 0.6316], ["Si", 0.1686, 0.3354, 0.6291], ["Si", 0.3358, 0.6666, 0.6327], ["Si", 0.3319, 0.1671, 0.6314], ["Si", 0.5045, 0.5004, 0.6317], ["Si", 0.6664, 0.8357, 0.6327], ["Si", 0.5003, 0.9989, 0.6309], ["Si", 0.6717, 0.3337, 0.6316], ["Si", 0.8351, 0.6678, 0.6309], ["Si", 0.8316, 0.1635, 0.6303], ["C", 0.1692, 0.6679, 0.6163], ["C", 0.3344, 0.0016, 0.6166], ["C", 0.1682, 0.1676, 0.6157], ["C", 0.3376, 0.5011, 0.6166], ["C", 0.5005, 0.8341, 0.6166], ["C", 0.5024, 0.3323, 0.6177], ["C", 0.6687, 0.6683, 0.6171], ["C", 0.8351, 0.0004, 0.6166], ["C", 0.6665, 0.1662, 0.6165], ["C", 0.8358, 0.5017, 0.6165], ["C", 0.0001, 0.8358, 0.6166], ["C", 0.9989, 0.3341, 0.6166], ["Si", 0.1674, 0.6666, 0.5728], ["Si", 0.3338, 0.0004, 0.5728], ["Si", 0.1669, 0.1665, 0.5725], ["Si", 0.3347, 0.5006, 0.573], ["Si", 0.5001, 0.8333, 0.5733], ["Si", 0.5002, 0.3332, 0.5733], ["Si", 0.6667, 0.667, 0.5733], ["Si", 0.8334, 0.9998, 0.573], ["Si", 0.6664, 0.1664, 0.5728], ["Si", 0.8336, 0.5003, 0.5728], ["Si", 0.9994, 0.8338, 0.5728], ["Si", 0.9994, 0.3333, 0.5728], ["C", 0.1667, 0.5, 0.5583], ["C", 0.3333, 0.8333, 0.5583], ["C", 0.1667, 1.0, 0.5583], ["C", 0.3333, 0.3333, 0.5583], ["C", 0.5, 0.6667, 0.5583], ["C", 0.5, 0.1667, 0.5583], ["C", 0.6667, 0.5, 0.5583], ["C", 0.8333, 0.8333, 0.5583], ["C", 0.6667, 1.0, 0.5583], ["C", 0.8333, 0.3333, 0.5583], ["C", 0.0, 0.6667, 0.5583], ["C", 0.0, 0.1667, 0.5583], ["Si", 0.1667, 0.5, 0.5147], ["Si", 0.3333, 0.8333, 0.5147], ["Si", 0.1667, 1.0, 0.5147], ["Si", 0.3333, 0.3333, 0.5147], ["Si", 0.5, 0.6667, 0.5147], ["Si", 0.5, 0.1667, 0.5147], ["Si", 0.6667, 0.5, 0.5147], ["Si", 0.8333, 0.8333, 0.5147], ["Si", 0.6667, 1.0, 0.5147], ["Si", 0.8333, 0.3333, 0.5147], ["Si", 0.0, 0.6667, 0.5147], ["Si", 0.0, 0.1667, 0.5147], ["C", 0.1667, 0.6667, 0.5002], ["C", 0.3333, 0.0, 0.5002], ["C", 0.1667, 0.1667, 0.5002], ["C", 0.3333, 0.5, 0.5002], ["C", 0.5, 0.8333, 0.5002], ["C", 0.5, 0.3333, 0.5002], ["C", 0.6667, 0.6667, 0.5002], ["C", 0.8333, 0.0, 0.5002], ["C", 0.6667, 0.1667, 0.5002], ["C", 0.8333, 0.5, 0.5002], ["C", 0.0, 0.8333, 0.5002], ["C", 0.0, 0.3333, 0.5002], ["Si", 0.1667, 0.6667, 0.4568], ["Si", 0.3333, 0.0, 0.4568], ["Si", 0.1667, 0.1667, 0.4568], ["Si", 0.3333, 0.5, 0.4568], ["Si", 0.5, 0.8333, 0.4568], ["Si", 0.5, 0.3333, 0.4568], ["Si", 0.6667, 0.6667, 0.4568], ["Si", 0.8333, 0.0, 0.4568], ["Si", 0.6667, 0.1667, 0.4568], ["Si", 0.8333, 0.5, 0.4568], ["Si", 0.0, 0.8333, 0.4568], ["Si", 0.0, 0.3333, 0.4568], ["C", 1.0, 0.5, 0.4424], ["C", 0.1667, 0.8333, 0.4424], ["C", 0.0, 0.0, 0.4424], ["C", 0.1667, 0.3333, 0.4424], ["C", 0.3333, 0.6667, 0.4424], ["C", 0.3333, 0.1667, 0.4424], ["C", 0.5, 0.5, 0.4424], ["C", 0.6667, 0.8333, 0.4424], ["C", 0.5, 1.0, 0.4424], ["C", 0.6667, 0.3333, 0.4424], ["C", 0.8333, 0.6667, 0.4424], ["C", 0.8333, 0.1667, 0.4424], ["Si", 1.0, 0.5, 0.3989], ["Si", 0.1667, 0.8333, 0.3989], ["Si", 0.0, 0.0, 0.3989], ["Si", 0.1667, 0.3333, 0.3989], ["Si", 0.3333, 0.6667, 0.3989], ["Si", 0.3333, 0.1667, 0.3989], ["Si", 0.5, 0.5, 0.3989], ["Si", 0.6667, 0.8333, 0.3989], ["Si", 0.5, 1.0, 0.3989], ["Si", 0.6667, 0.3333, 0.3989], ["Si", 0.8333, 0.6667, 0.3989], ["Si", 0.8333, 0.1667, 0.3989], ["C", 0.1667, 0.6667, 0.3844], ["C", 0.3333, 0.0, 0.3844], ["C", 0.1667, 0.1667, 0.3844], ["C", 0.3333, 0.5, 0.3844], ["C", 0.5, 0.8333, 0.3844], ["C", 0.5, 0.3333, 0.3844], ["C", 0.6667, 0.6667, 0.3844], ["C", 0.8333, 0.0, 0.3844], ["C", 0.6667, 0.1667, 0.3844], ["C", 0.8333, 0.5, 0.3844], ["C", 0.0, 0.8333, 0.3844], ["C", 0.0, 0.3333, 0.3844], ["H", 0.1667, 0.6667, 0.3597], ["H", 0.3333, 0.0, 0.3597], ["H", 0.1667, 0.1667, 0.3597], ["H", 0.3333, 0.5, 0.3597], ["H", 0.5, 0.8333, 0.3597], ["H", 0.5, 0.3333, 0.3597], ["H", 0.6667, 0.6667, 0.3597], ["H", 0.8333, 0.0, 0.3597], ["H", 0.6667, 0.1667, 0.3597], ["H", 0.8333, 0.5, 0.3597], ["H", 0.0, 0.8333, 0.3597], ["H", 0.0, 0.3333, 0.3597], ["Si", 0.9947, 0.499, 0.0014], ["Si", 0.1638, 0.8315, 0.9986], ["Si", 0.9975, 0.0071, 0.9991], ["Si", 0.1661, 0.3385, 0.0008], ["Si", 0.3344, 0.6699, 0.0015], ["Si", 0.33, 0.1696, 0.0005], ["Si", 0.5017, 0.5052, 0.9996], ["Si", 0.6655, 0.8399, 0.999], ["Si", 0.4947, 0.9999, 0.9988], ["Si", 0.6638, 0.3347, 0.0007], ["Si", 0.8316, 0.6686, 0.9992], ["Si", 0.8318, 0.1701, 0.0022], ["C", 0.1651, 0.6672, 0.0146], ["C", 0.3296, 0.0014, 0.0134], ["C", 0.1652, 0.1698, 0.0145], ["C", 0.3348, 0.5034, 0.0144], ["C", 0.4994, 0.8374, 0.0146], ["C", 0.4974, 0.3356, 0.0141], ["C", 0.6666, 0.6719, 0.0138], ["C", 0.8317, 0.002, 0.0148], ["C", 0.6615, 0.167, 0.0142], ["C", 0.8294, 0.5017, 0.0149], ["C", 0.999, 0.8373, 0.0125], ["C", 0.9994, 0.3358, 0.0155], ["Si", 0.1665, 0.667, 0.058], ["Si", 0.3325, 0.0, 0.0575], ["Si", 0.1663, 0.1668, 0.058], ["Si", 0.3337, 0.5007, 0.058], ["Si", 0.5002, 0.8342, 0.058], ["Si", 0.4996, 0.3338, 0.0579], ["Si", 0.6667, 0.6677, 0.0576], ["Si", 0.8331, 0.9997, 0.0581], ["Si", 0.6651, 0.1663, 0.0579], ["Si", 0.8325, 0.5002, 0.0582], ["Si", 0.9998, 0.8341, 0.0571], ["Si", 0.0002, 0.3337, 0.0585], ["C", 0.1667, 0.5, 0.0723], ["C", 0.3333, 0.8333, 0.0723], ["C", 0.1667, 1.0, 0.0723], ["C", 0.3333, 0.3333, 0.0723], ["C", 0.5, 0.6667, 0.0723], ["C", 0.5, 0.1667, 0.0723], ["C", 0.6667, 0.5, 0.0723], ["C", 0.8333, 0.8333, 0.0723], ["C", 0.6667, 1.0, 0.0723], ["C", 0.8333, 0.3333, 0.0723], ["C", 0.0, 0.6667, 0.0723], ["C", 0.0, 0.1667, 0.0723], ["Si", 0.1667, 0.5, 0.1159], ["Si", 0.3333, 0.8333, 0.1159], ["Si", 0.1667, 1.0, 0.1159], ["Si", 0.3333, 0.3333, 0.1159], ["Si", 0.5, 0.6667, 0.1159], ["Si", 0.5, 0.1667, 0.1159], ["Si", 0.6667, 0.5, 0.1159], ["Si", 0.8333, 0.8333, 0.1159], ["Si", 0.6667, 1.0, 0.1159], ["Si", 0.8333, 0.3333, 0.1159], ["Si", 0.0, 0.6667, 0.1159], ["Si", 0.0, 0.1667, 0.1159], ["C", 0.1667, 0.6667, 0.1304], ["C", 0.3333, 0.0, 0.1304], ["C", 0.1667, 0.1667, 0.1304], ["C", 0.3333, 0.5, 0.1304], ["C", 0.5, 0.8333, 0.1304], ["C", 0.5, 0.3333, 0.1304], ["C", 0.6667, 0.6667, 0.1304], ["C", 0.8333, 0.0, 0.1304], ["C", 0.6667, 0.1667, 0.1304], ["C", 0.8333, 0.5, 0.1304], ["C", 0.0, 0.8333, 0.1304], ["C", 0.0, 0.3333, 0.1304], ["Si", 0.1667, 0.6667, 0.1738], ["Si", 0.3333, 0.0, 0.1738], ["Si", 0.1667, 0.1667, 0.1738], ["Si", 0.3333, 0.5, 0.1738], ["Si", 0.5, 0.8333, 0.1738], ["Si", 0.5, 0.3333, 0.1738], ["Si", 0.6667, 0.6667, 0.1738], ["Si", 0.8333, 0.0, 0.1738], ["Si", 0.6667, 0.1667, 0.1738], ["Si", 0.8333, 0.5, 0.1738], ["Si", 0.0, 0.8333, 0.1738], ["Si", 0.0, 0.3333, 0.1738], ["C", 1.0, 0.5, 0.1882], ["C", 0.1667, 0.8333, 0.1882], ["C", 0.0, 0.0, 0.1882], ["C", 0.1667, 0.3333, 0.1882], ["C", 0.3333, 0.6667, 0.1882], ["C", 0.3333, 0.1667, 0.1882], ["C", 0.5, 0.5, 0.1882], ["C", 0.6667, 0.8333, 0.1882], ["C", 0.5, 1.0, 0.1882], ["C", 0.6667, 0.3333, 0.1882], ["C", 0.8333, 0.6667, 0.1882], ["C", 0.8333, 0.1667, 0.1882], ["Si", 1.0, 0.5, 0.2318], ["Si", 0.1667, 0.8333, 0.2318], ["Si", 0.0, 0.0, 0.2318], ["Si", 0.1667, 0.3333, 0.2318], ["Si", 0.3333, 0.6667, 0.2318], ["Si", 0.3333, 0.1667, 0.2318], ["Si", 0.5, 0.5, 0.2318], ["Si", 0.6667, 0.8333, 0.2318], ["Si", 0.5, 1.0, 0.2318], ["Si", 0.6667, 0.3333, 0.2318], ["Si", 0.8333, 0.6667, 0.2318], ["Si", 0.8333, 0.1667, 0.2318], ["C", 0.1667, 0.6667, 0.2463], ["C", 0.3333, 0.0, 0.2463], ["C", 0.1667, 0.1667, 0.2463], ["C", 0.3333, 0.5, 0.2463], ["C", 0.5, 0.8333, 0.2463], ["C", 0.5, 0.3333, 0.2463], ["C", 0.6667, 0.6667, 0.2463], ["C", 0.8333, 0.0, 0.2463], ["C", 0.6667, 0.1667, 0.2463], ["C", 0.8333, 0.5, 0.2463], ["C", 0.0, 0.8333, 0.2463], ["C", 0.0, 0.3333, 0.2463], ["H", 0.1667, 0.6667, 0.2709], ["H", 0.3333, 0.0, 0.2709], ["H", 0.1667, 0.1667, 0.2709], ["H", 0.3333, 0.5, 0.2709], ["H", 0.5, 0.8333, 0.2709], ["H", 0.5, 0.3333, 0.2709], ["H", 0.6667, 0.6667, 0.2709], ["H", 0.8333, 0.0, 0.2709], ["H", 0.6667, 0.1667, 0.2709], ["H", 0.8333, 0.5, 0.2709], ["H", 0.0, 0.8333, 0.2709], ["H", 0.0, 0.3333, 0.2709], ["O", 0.2946, 0.814, 0.9094], ["O", 0.1941, 0.5108, 0.9028], ["Hf", 0.0222, 0.6826, 0.7003], ["O", 0.2565, 0.9595, 0.8539], ["Hf", 0.1543, 0.9112, 0.7606], ["O", 0.6397, 0.004, 0.9066], ["O", 0.6568, 0.3355, 0.9622], ["O", 0.2196, 0.0655, 0.7251], ["O", 0.8446, 0.6708, 0.6697], ["O", 0.1715, 0.3416, 0.9635], ["O", 0.3354, 0.3392, 0.9061], ["Hf", 0.3658, 0.7794, 0.7548], ["O", 0.6782, 0.6488, 0.7242], ["N", 0.4831, 0.1763, 0.9033], ["Hf", 0.0017, 0.4042, 0.8761], ["O", 0.4673, 0.0024, 0.728], ["O", 0.1638, 0.8348, 0.6673], ["Mg", 0.3094, 0.9927, 0.9334], ["O", 0.3142, 0.372, 0.7206], ["Hf", 0.571, 0.5409, 0.8161], ["O", 0.9993, 0.035, 0.9613], ["O", 0.3383, 0.6607, 0.6692], ["Hf", 0.5586, 0.1803, 0.7557], ["O", 0.0937, 0.2392, 0.7822], ["O", 0.0204, 0.2829, 0.7231], ["O", 0.3153, 0.1553, 0.6699], ["Hf", 0.8792, 0.325, 0.6977], ["O", 0.4415, 0.399, 0.7869], ["O", 0.8589, 0.4954, 0.7177], ["Hf", 0.6386, 0.1654, 0.8756], ["N", 0.2968, 0.5807, 0.7738], ["Hf", 0.8052, 0.812, 0.7552], ["Hf", 0.1466, 0.7546, 0.87], ["Hf", 0.6627, 0.8917, 0.8211], ["O", 0.8317, 0.2824, 0.9098], ["O", 0.0014, 0.1647, 0.904], ["Hf", 0.8156, 0.4038, 0.82], ["O", 0.1757, 0.0392, 0.9067], ["Hf", 0.6873, 0.6914, 0.9322], ["Hf", 0.3628, 0.521, 0.8727], ["O", 0.1415, 0.1322, 0.8505], ["Hf", 0.8281, 0.4503, 0.9306], ["O", 0.3632, 0.0607, 0.7811], ["O", 0.2121, 0.7879, 0.7907], ["Hf", 0.1578, 0.1961, 0.933], ["O", 0.3281, 0.1748, 0.961], ["O", 0.0173, 0.5578, 0.8439], ["Mg", 0.8436, 0.847, 0.6905], ["Hf", 0.3197, 0.9867, 0.6963], ["Hf", 0.1587, 0.2032, 0.6991], ["O", 0.5741, 0.9869, 0.8466], ["O", 0.7605, 0.3764, 0.8644], ["Hf", 0.3477, 0.1823, 0.8673], ["O", 0.8296, 0.1724, 0.9653], ["O", 0.8167, 0.1573, 0.6686], ["O", 0.5144, 0.5083, 0.9617], ["Hf", 0.49, 0.8345, 0.9306], ["O", 0.0029, 0.588, 0.9036], ["O", 0.9752, 0.7775, 0.8666], ["Hf", 0.6597, 0.4777, 0.7013], ["O", 0.7494, 0.5365, 0.8097], ["O", 0.4755, 0.9839, 0.9609], ["O", 0.8299, 0.873, 0.9104], ["O", 0.7069, 0.2419, 0.7892], ["Mg", 0.4892, 0.6504, 0.6923], ["O", 0.5498, 0.3243, 0.7308], ["Hf", 0.014, 0.1826, 0.8261], ["O", 0.1617, 0.3265, 0.6662], ["O", 0.8123, 0.9648, 0.7282], ["O", 0.5112, 0.7871, 0.7254], ["O", 0.523, 0.5018, 0.6698], ["Hf", 0.4987, 0.336, 0.9315], ["O", 0.985, 0.8948, 0.7813], ["O", 0.6921, 0.3428, 0.6695], ["O", 0.878, 0.2394, 0.8466], ["Hf", 0.8892, 0.224, 0.7643], ["O", 0.2956, 0.7393, 0.8427], ["Hf", 0.159, 0.6281, 0.9375], ["O", 0.1696, 0.819, 0.961], ["O", 0.446, 0.4035, 0.8529], ["O", 0.0099, 0.0159, 0.6698], ["N", 0.9837, 0.496, 0.9624], ["O", 0.5043, 0.6716, 0.9085], ["Hf", 0.3936, 0.959, 0.8201], ["O", 0.8233, 0.6611, 0.9614], ["O", 0.525, 0.6762, 0.8433], ["O", 0.008, 0.512, 0.669], ["Hf", 0.8192, 0.055, 0.9304], ["O", 0.9604, 0.805, 0.7249], ["N", 0.2025, 0.7893, 0.7272], ["Hf", 0.1774, 0.5728, 0.8117], ["O", 0.6756, 0.5058, 0.9134], ["O", 0.4955, 0.0026, 0.6695], ["Hf", 0.644, 0.9765, 0.7034], ["O", 0.5086, 0.8985, 0.7898], ["O", 0.8548, 0.9732, 0.8461], ["Hf", 0.9872, 0.9558, 0.8772], ["O", 0.9805, 0.4163, 0.7907], ["N", 0.7378, 0.187, 0.7301], ["O", 0.8247, 0.0604, 0.7941], ["N", 0.1728, 0.4176, 0.844], ["O", 0.665, 0.7381, 0.7916], ["N", 0.6664, 0.8427, 0.6715], ["Hf", 0.2833, 0.3922, 0.7638], ["O", 0.4984, 0.1731, 0.8404], ["O", 0.3395, 0.6754, 0.9629], ["N", 0.662, 0.8491, 0.9589]]}, "structure_after_r2scan": {"lattice_angstrom": [[9.228, 5.328, 0.0], [-9.228, 5.328, 0.0], [0.0, 0.0, 43.455]], "sites_fractional": [["Si", 0.0044, 0.5023, 0.6304], ["Si", 0.1672, 0.8318, 0.6285], ["Si", 0.0038, 0.0027, 0.631], ["Si", 0.1677, 0.3335, 0.6296], ["Si", 0.3368, 0.6656, 0.6324], ["Si", 0.3359, 0.1655, 0.6293], ["Si", 0.505, 0.4991, 0.6313], ["Si", 0.6682, 0.8351, 0.6324], ["Si", 0.5028, 0.9975, 0.6304], ["Si", 0.6722, 0.3333, 0.6312], ["Si", 0.8361, 0.6663, 0.6305], ["Si", 0.8337, 0.1642, 0.631], ["C", 0.17, 0.6666, 0.6161], ["C", 0.3358, 0.9991, 0.6162], ["C", 0.1699, 0.1667, 0.6157], ["C", 0.3371, 0.4991, 0.6167], ["C", 0.5017, 0.8327, 0.6162], ["C", 0.5038, 0.3321, 0.6169], ["C", 0.6696, 0.6673, 0.6169], ["C", 0.8367, 0.0007, 0.6167], ["C", 0.6683, 0.1657, 0.6166], ["C", 0.8366, 0.5006, 0.6162], ["C", 0.0011, 0.8343, 0.6162], ["C", 0.9999, 0.3332, 0.6165], ["Si", 0.1674, 0.6663, 0.5728], ["Si", 0.334, 0.9997, 0.5725], ["Si", 0.167, 0.1665, 0.5725], ["Si", 0.3345, 0.5002, 0.5732], ["Si", 0.5003, 0.833, 0.5731], ["Si", 0.5007, 0.3333, 0.573], ["Si", 0.667, 0.667, 0.5732], ["Si", 0.8337, 0.0, 0.5731], ["Si", 0.6669, 0.1663, 0.5729], ["Si", 0.8337, 0.5001, 0.5728], ["Si", 0.9995, 0.8334, 0.5726], ["Si", 0.9995, 0.3332, 0.5729], ["C", 0.1667, 0.5, 0.5583], ["C", 0.3333, 0.8333, 0.5583], ["C", 0.1667, 1.0, 0.5583], ["C", 0.3333, 0.3333, 0.5583], ["C", 0.5, 0.6667, 0.5583], ["C", 0.5, 0.1667, 0.5583], ["C", 0.6667, 0.5, 0.5583], ["C", 0.8333, 0.8333, 0.5583], ["C", 0.6667, 1.0, 0.5583], ["C", 0.8333, 0.3333, 0.5583], ["C", 0.0, 0.6667, 0.5583], ["C", 0.0, 0.1667, 0.5583], ["Si", 0.1667, 0.5, 0.5147], ["Si", 0.3333, 0.8333, 0.5147], ["Si", 0.1667, 1.0, 0.5147], ["Si", 0.3333, 0.3333, 0.5147], ["Si", 0.5, 0.6667, 0.5147], ["Si", 0.5, 0.1667, 0.5147], ["Si", 0.6667, 0.5, 0.5147], ["Si", 0.8333, 0.8333, 0.5147], ["Si", 0.6667, 1.0, 0.5147], ["Si", 0.8333, 0.3333, 0.5147], ["Si", 0.0, 0.6667, 0.5147], ["Si", 0.0, 0.1667, 0.5147], ["C", 0.1667, 0.6667, 0.5002], ["C", 0.3333, 0.0, 0.5002], ["C", 0.1667, 0.1667, 0.5002], ["C", 0.3333, 0.5, 0.5002], ["C", 0.5, 0.8333, 0.5002], ["C", 0.5, 0.3333, 0.5002], ["C", 0.6667, 0.6667, 0.5002], ["C", 0.8333, 0.0, 0.5002], ["C", 0.6667, 0.1667, 0.5002], ["C", 0.8333, 0.5, 0.5002], ["C", 0.0, 0.8333, 0.5002], ["C", 0.0, 0.3333, 0.5002], ["Si", 0.1667, 0.6667, 0.4568], ["Si", 0.3333, 0.0, 0.4568], ["Si", 0.1667, 0.1667, 0.4568], ["Si", 0.3333, 0.5, 0.4568], ["Si", 0.5, 0.8333, 0.4568], ["Si", 0.5, 0.3333, 0.4568], ["Si", 0.6667, 0.6667, 0.4568], ["Si", 0.8333, 0.0, 0.4568], ["Si", 0.6667, 0.1667, 0.4568], ["Si", 0.8333, 0.5, 0.4568], ["Si", 0.0, 0.8333, 0.4568], ["Si", 0.0, 0.3333, 0.4568], ["C", 1.0, 0.5, 0.4424], ["C", 0.1667, 0.8333, 0.4424], ["C", 0.0, 0.0, 0.4424], ["C", 0.1667, 0.3333, 0.4424], ["C", 0.3333, 0.6667, 0.4424], ["C", 0.3333, 0.1667, 0.4424], ["C", 0.5, 0.5, 0.4424], ["C", 0.6667, 0.8333, 0.4424], ["C", 0.5, 1.0, 0.4424], ["C", 0.6667, 0.3333, 0.4424], ["C", 0.8333, 0.6667, 0.4424], ["C", 0.8333, 0.1667, 0.4424], ["Si", 1.0, 0.5, 0.3989], ["Si", 0.1667, 0.8333, 0.3989], ["Si", 0.0, 0.0, 0.3989], ["Si", 0.1667, 0.3333, 0.3989], ["Si", 0.3333, 0.6667, 0.3989], ["Si", 0.3333, 0.1667, 0.3989], ["Si", 0.5, 0.5, 0.3989], ["Si", 0.6667, 0.8333, 0.3989], ["Si", 0.5, 1.0, 0.3989], ["Si", 0.6667, 0.3333, 0.3989], ["Si", 0.8333, 0.6667, 0.3989], ["Si", 0.8333, 0.1667, 0.3989], ["C", 0.1667, 0.6667, 0.3844], ["C", 0.3333, 0.0, 0.3844], ["C", 0.1667, 0.1667, 0.3844], ["C", 0.3333, 0.5, 0.3844], ["C", 0.5, 0.8333, 0.3844], ["C", 0.5, 0.3333, 0.3844], ["C", 0.6667, 0.6667, 0.3844], ["C", 0.8333, 0.0, 0.3844], ["C", 0.6667, 0.1667, 0.3844], ["C", 0.8333, 0.5, 0.3844], ["C", 0.0, 0.8333, 0.3844], ["C", 0.0, 0.3333, 0.3844], ["H", 0.1667, 0.6667, 0.3597], ["H", 0.3333, 0.0, 0.3597], ["H", 0.1667, 0.1667, 0.3597], ["H", 0.3333, 0.5, 0.3597], ["H", 0.5, 0.8333, 0.3597], ["H", 0.5, 0.3333, 0.3597], ["H", 0.6667, 0.6667, 0.3597], ["H", 0.8333, 0.0, 0.3597], ["H", 0.6667, 0.1667, 0.3597], ["H", 0.8333, 0.5, 0.3597], ["H", 0.0, 0.8333, 0.3597], ["H", 0.0, 0.3333, 0.3597], ["Si", 0.9921, 0.4954, 0.0008], ["Si", 0.1624, 0.8287, 0.9986], ["Si", 0.9962, 0.0041, 0.9991], ["Si", 0.1649, 0.3354, 0.0005], ["Si", 0.3328, 0.6665, 0.0014], ["Si", 0.3288, 0.1663, 0.0005], ["Si", 0.5002, 0.5021, 0.9996], ["Si", 0.6638, 0.8363, 0.9988], ["Si", 0.4937, 0.9967, 0.9986], ["Si", 0.663, 0.3318, 0.0007], ["Si", 0.8304, 0.6666, 0.9993], ["Si", 0.8305, 0.1669, 0.0019], ["C", 0.1634, 0.6641, 0.0144], ["C", 0.3287, 0.9988, 0.0133], ["C", 0.1642, 0.1673, 0.0144], ["C", 0.3334, 0.5006, 0.0144], ["C", 0.4978, 0.8342, 0.0144], ["C", 0.4965, 0.3328, 0.0141], ["C", 0.6652, 0.6691, 0.0139], ["C", 0.8303, 0.9993, 0.0148], ["C", 0.6609, 0.1645, 0.0142], ["C", 0.8282, 0.4995, 0.0148], ["C", 0.9982, 0.835, 0.0126], ["C", 0.9981, 0.333, 0.0153], ["Si", 0.166, 0.6662, 0.0578], ["Si", 0.3324, 0.9995, 0.0574], ["Si", 0.166, 0.1664, 0.0579], ["Si", 0.3336, 0.5001, 0.0579], ["Si", 0.5, 0.8337, 0.0578], ["Si", 0.4994, 0.3333, 0.0578], ["Si", 0.6664, 0.6674, 0.0575], ["Si", 0.8327, 0.9991, 0.0579], ["Si", 0.665, 0.1658, 0.0578], ["Si", 0.8322, 0.4999, 0.058], ["Si", 0.9998, 0.8338, 0.0571], ["Si", 1.0, 0.3334, 0.0583], ["C", 0.1667, 0.5, 0.0723], ["C", 0.3333, 0.8333, 0.0723], ["C", 0.1667, 1.0, 0.0723], ["C", 0.3333, 0.3333, 0.0723], ["C", 0.5, 0.6667, 0.0723], ["C", 0.5, 0.1667, 0.0723], ["C", 0.6667, 0.5, 0.0723], ["C", 0.8333, 0.8333, 0.0723], ["C", 0.6667, 1.0, 0.0723], ["C", 0.8333, 0.3333, 0.0723], ["C", 0.0, 0.6667, 0.0723], ["C", 0.0, 0.1667, 0.0723], ["Si", 0.1667, 0.5, 0.1159], ["Si", 0.3333, 0.8333, 0.1159], ["Si", 0.1667, 1.0, 0.1159], ["Si", 0.3333, 0.3333, 0.1159], ["Si", 0.5, 0.6667, 0.1159], ["Si", 0.5, 0.1667, 0.1159], ["Si", 0.6667, 0.5, 0.1159], ["Si", 0.8333, 0.8333, 0.1159], ["Si", 0.6667, 1.0, 0.1159], ["Si", 0.8333, 0.3333, 0.1159], ["Si", 0.0, 0.6667, 0.1159], ["Si", 0.0, 0.1667, 0.1159], ["C", 0.1667, 0.6667, 0.1304], ["C", 0.3333, 0.0, 0.1304], ["C", 0.1667, 0.1667, 0.1304], ["C", 0.3333, 0.5, 0.1304], ["C", 0.5, 0.8333, 0.1304], ["C", 0.5, 0.3333, 0.1304], ["C", 0.6667, 0.6667, 0.1304], ["C", 0.8333, 0.0, 0.1304], ["C", 0.6667, 0.1667, 0.1304], ["C", 0.8333, 0.5, 0.1304], ["C", 0.0, 0.8333, 0.1304], ["C", 0.0, 0.3333, 0.1304], ["Si", 0.1667, 0.6667, 0.1738], ["Si", 0.3333, 0.0, 0.1738], ["Si", 0.1667, 0.1667, 0.1738], ["Si", 0.3333, 0.5, 0.1738], ["Si", 0.5, 0.8333, 0.1738], ["Si", 0.5, 0.3333, 0.1738], ["Si", 0.6667, 0.6667, 0.1738], ["Si", 0.8333, 0.0, 0.1738], ["Si", 0.6667, 0.1667, 0.1738], ["Si", 0.8333, 0.5, 0.1738], ["Si", 0.0, 0.8333, 0.1738], ["Si", 0.0, 0.3333, 0.1738], ["C", 1.0, 0.5, 0.1882], ["C", 0.1667, 0.8333, 0.1882], ["C", 0.0, 0.0, 0.1882], ["C", 0.1667, 0.3333, 0.1882], ["C", 0.3333, 0.6667, 0.1882], ["C", 0.3333, 0.1667, 0.1882], ["C", 0.5, 0.5, 0.1882], ["C", 0.6667, 0.8333, 0.1882], ["C", 0.5, 1.0, 0.1882], ["C", 0.6667, 0.3333, 0.1882], ["C", 0.8333, 0.6667, 0.1882], ["C", 0.8333, 0.1667, 0.1882], ["Si", 1.0, 0.5, 0.2318], ["Si", 0.1667, 0.8333, 0.2318], ["Si", 0.0, 0.0, 0.2318], ["Si", 0.1667, 0.3333, 0.2318], ["Si", 0.3333, 0.6667, 0.2318], ["Si", 0.3333, 0.1667, 0.2318], ["Si", 0.5, 0.5, 0.2318], ["Si", 0.6667, 0.8333, 0.2318], ["Si", 0.5, 1.0, 0.2318], ["Si", 0.6667, 0.3333, 0.2318], ["Si", 0.8333, 0.6667, 0.2318], ["Si", 0.8333, 0.1667, 0.2318], ["C", 0.1667, 0.6667, 0.2463], ["C", 0.3333, 0.0, 0.2463], ["C", 0.1667, 0.1667, 0.2463], ["C", 0.3333, 0.5, 0.2463], ["C", 0.5, 0.8333, 0.2463], ["C", 0.5, 0.3333, 0.2463], ["C", 0.6667, 0.6667, 0.2463], ["C", 0.8333, 0.0, 0.2463], ["C", 0.6667, 0.1667, 0.2463], ["C", 0.8333, 0.5, 0.2463], ["C", 0.0, 0.8333, 0.2463], ["C", 0.0, 0.3333, 0.2463], ["H", 0.1667, 0.6667, 0.2709], ["H", 0.3333, 0.0, 0.2709], ["H", 0.1667, 0.1667, 0.2709], ["H", 0.3333, 0.5, 0.2709], ["H", 0.5, 0.8333, 0.2709], ["H", 0.5, 0.3333, 0.2709], ["H", 0.6667, 0.6667, 0.2709], ["H", 0.8333, 0.0, 0.2709], ["H", 0.6667, 0.1667, 0.2709], ["H", 0.8333, 0.5, 0.2709], ["H", 0.0, 0.8333, 0.2709], ["H", 0.0, 0.3333, 0.2709], ["O", 0.2929, 0.8083, 0.9094], ["O", 0.192, 0.5063, 0.9025], ["Hf", 0.0225, 0.6796, 0.6997], ["O", 0.2573, 0.9553, 0.8538], ["Hf", 0.1546, 0.9035, 0.7604], ["O", 0.6361, 0.9942, 0.9063], ["O", 0.6556, 0.3307, 0.9622], ["O", 0.23, 0.0572, 0.7239], ["O", 0.8471, 0.6696, 0.6692], ["O", 0.1709, 0.3375, 0.963], ["O", 0.3343, 0.3315, 0.9056], ["Hf", 0.3689, 0.7749, 0.7547], ["O", 0.6863, 0.6508, 0.723], ["N", 0.4844, 0.1721, 0.9036], ["Hf", 0.0007, 0.3986, 0.8756], ["O", 0.475, 0.9984, 0.7281], ["O", 0.164, 0.8319, 0.6669], ["Mg", 0.3103, 0.9876, 0.9337], ["O", 0.3111, 0.3629, 0.7185], ["Hf", 0.5451, 0.5261, 0.8127], ["O", 0.9971, 0.0302, 0.9612], ["O", 0.3404, 0.6613, 0.669], ["Hf", 0.558, 0.1778, 0.7553], ["O", 0.0806, 0.2333, 0.7835], ["O", 0.0307, 0.3238, 0.7301], ["O", 0.3274, 0.1526, 0.6682], ["Hf", 0.8917, 0.3284, 0.6999], ["O", 0.4123, 0.3868, 0.7836], ["O", 0.8592, 0.4942, 0.7173], ["Hf", 0.6373, 0.1558, 0.876], ["N", 0.2907, 0.5764, 0.7733], ["Hf", 0.8066, 0.8117, 0.7552], ["Hf", 0.1463, 0.7505, 0.8704], ["Hf", 0.6598, 0.8823, 0.8208], ["O", 0.8303, 0.2674, 0.9097], ["O", 0.0007, 0.1557, 0.9037], ["Hf", 0.8076, 0.4024, 0.8215], ["O", 0.1753, 0.0327, 0.9068], ["Hf", 0.6868, 0.6856, 0.9322], ["Hf", 0.359, 0.512, 0.8727], ["O", 0.1397, 0.1241, 0.8504], ["Hf", 0.8227, 0.4356, 0.9293], ["O", 0.3643, 0.0539, 0.7805], ["O", 0.2094, 0.7815, 0.7896], ["Hf", 0.156, 0.1895, 0.9331], ["O", 0.326, 0.1695, 0.9612], ["O", 0.0136, 0.5547, 0.8442], ["Mg", 0.845, 0.8429, 0.6908], ["Hf", 0.3262, 0.9714, 0.6964], ["Hf", 0.1904, 0.1907, 0.6939], ["O", 0.5721, 0.9782, 0.8465], ["O", 0.7634, 0.3718, 0.8667], ["Hf", 0.3467, 0.1758, 0.8674], ["O", 0.8269, 0.1669, 0.965], ["O", 0.8243, 0.1616, 0.6694], ["O", 0.5127, 0.5037, 0.9617], ["Hf", 0.487, 0.8265, 0.9304], ["O", 0.9996, 0.5795, 0.9039], ["O", 0.9755, 0.773, 0.867], ["Hf", 0.6605, 0.4743, 0.7008], ["O", 0.7217, 0.5157, 0.8098], ["O", 0.4744, 0.9783, 0.9608], ["O", 0.8268, 0.8665, 0.9101], ["O", 0.7035, 0.2401, 0.7896], ["Mg", 0.4936, 0.6517, 0.6916], ["O", 0.5495, 0.3202, 0.7301], ["Hf", 0.0079, 0.1708, 0.8266], ["O", 0.1552, 0.3174, 0.6667], ["O", 0.8179, 0.963, 0.7271], ["O", 0.5154, 0.7841, 0.7254], ["O", 0.522, 0.4989, 0.6694], ["Hf", 0.4965, 0.3311, 0.932], ["O", 0.9863, 0.891, 0.7811], ["O", 0.6868, 0.3424, 0.6689], ["O", 0.8736, 0.2338, 0.8457], ["Hf", 0.8815, 0.2281, 0.7669], ["O", 0.2908, 0.7373, 0.8418], ["Hf", 0.1546, 0.6229, 0.9379], ["O", 0.1675, 0.8144, 0.9609], ["O", 0.4348, 0.3915, 0.851], ["O", 0.0143, 0.0094, 0.6693], ["N", 0.9777, 0.4889, 0.9618], ["O", 0.5033, 0.6652, 0.9081], ["Hf", 0.3943, 0.9539, 0.8202], ["O", 0.8229, 0.6621, 0.9616], ["O", 0.5105, 0.6633, 0.8418], ["O", 0.0069, 0.5089, 0.6687], ["Hf", 0.8174, 0.0498, 0.9304], ["O", 0.966, 0.8035, 0.7252], ["N", 0.2082, 0.7849, 0.7259], ["Hf", 0.1719, 0.5682, 0.8114], ["O", 0.6736, 0.4986, 0.9136], ["O", 0.4996, 0.9982, 0.6689], ["Hf", 0.6514, 0.9765, 0.7035], ["O", 0.507, 0.8912, 0.7901], ["O", 0.8514, 0.9638, 0.8462], ["Hf", 0.9857, 0.9501, 0.8778], ["O", 0.9726, 0.4244, 0.7914], ["N", 0.74, 0.1853, 0.7304], ["O", 0.8163, 0.0489, 0.7939], ["N", 0.1669, 0.4117, 0.8438], ["O", 0.6599, 0.7302, 0.7904], ["N", 0.6696, 0.8418, 0.6712], ["Hf", 0.2539, 0.3826, 0.7599], ["O", 0.5014, 0.1692, 0.8409], ["O", 0.3358, 0.6689, 0.9628], ["N", 0.6599, 0.8434, 0.9586]]}, "definitions": "The barrier for holes is the channel's valence edge less the insulator's, and that for electrons is the insulator's conduction edge less the channel's. By our own rule, the glass's valence edge passes over one filled level for every 20 anions, which in oxides usually puts it 0.2 to 0.7 eV under the highest, and with nitrogen can put it further. Its conduction edge passes over up to as many empty levels that are spread over fewer than ten atoms.", "run_times": ["r²SCAN and HSE06 on the channel's crystal (8 atoms): 8 s on 16 vCPUs (Intel Xeon).", "melt, quench and vibrations of the glass with PET-MAD, 6 runs (104 atoms): 2,683 to 4,597 s each on 4 vCPUs (AMD EPYC).", "r²SCAN relaxation of the glass in the DFT code, 6 runs (104 atoms): 285 to 1,896 s each on 16 vCPUs (Intel Xeon).", "levels of the glass in the DFT code, once with HSE06 and twice with dielectric-dependent PBE0, 6 runs (104 atoms): 720 to 945 s each on 16 vCPUs (Intel Xeon).", "melt and quench of the insulator on the channel with PET-MAD, 10 runs (275 atoms): 876 to 2,430 s each on 16 vCPUs (AMD EPYC, Intel Xeon).", "r²SCAN relaxation of the stack in the DFT code, 10 runs (371 atoms): 260 to 556 s each on 16 vCPUs (Intel Xeon)."]}